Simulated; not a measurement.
{"formula": "Ba3IrO6", "space_group": "C2/m", "property": "surface energy and band edges", "of": {"face": "(1 1 -1)", "terminations": ["O, with Ba at 0.23 Å beneath it as cut", "O, with BaIrO2 at 0.38 Å beneath it as cut"]}, "method": {"name": "r²SCAN on a slab, with HSE06 for the band edges that are marked so", "program": "dft", "known_error": "Magnets with a gap are untested, and on ten faces of other crystals ionisation energies were on average 0.8 eV too low in r²SCAN and 0.4 eV off in HSE06, and up to 1.7 and 1.1 too low."}, "notes": ["The slab was started in the crystal's magnetic order, and no other was tried at the face.", "The moments are sizes, for each element's outermost atoms, however deep those lie. Each is within a sphere whose radius is about 0.4 of its atom's shortest bond, so a change in that bond at the face changes the value by that alone.", "The cut breaks 18.2 Ba–O (2.55 to 3.32 Å) and 2.6 Ir–O (1.94 Å) bonds per nm², for the two new faces together.", "The slab's two sides differ, so its energy and stress are their means, and any pair of numbers is in the order of the terminations.", "The slab's atoms weren't shaken in DFT, so any distortion that orders the orbitals at the face may have been missed. In our tests with a U on six faces whose ions have a choice of orbitals, shaking lowered two surface energies, by 12 and 23%.", "The slab is bare and stoichiometric. A learned potential (PET-OMat) chose its cut and starting positions, from which r²SCAN relaxed it, with its middle held. A reconstruction may have been missed.", "The remaining notes are on the crystal's structure and ground state.", "With spin–orbit coupling a gap in r²SCAN is usually too narrow, so it needn't be nearer the real one than the gap without.", "The magnetic orders were compared without spin–orbit coupling, which is strong on Ir, and can change which is lowest.", "r²SCAN can choose the wrong magnetic order, or give one to a crystal that really has none."], "caution": "Some of these results are doubtful; see the notes after them.", "structure": {"cell": {"a": 10.491, "b": 6.075, "c": 6.324, "beta": 123.44}, "sites": [["Ba", "2a", 0, 0, 0], ["Ba", "4i", 0.2413, 0, 0.7271], ["Ir", "2d", 0, 0.5, 0.5], ["O", "4i", 0.2924, 0, 0.2045], ["O", "8j", 0.0539, 0.2756, 0.3451]], "relaxed_in": "r²SCAN", "starting_structure": "a calculated one from the Open Quantum Materials Database", "slab": {"atoms": 100, "thickness_A": 21.9, "surface_cell": {"a": 8.77, "b": 8.77, "gamma": 87.4}}}, "values": {"mean_surface_energy_J_per_m2": 0.8, "ionisation_energy_eV": [3.58, 3.8], "electron_affinity_eV": [2.77, 2.99], "ionisation_energy_hse06_eV": [4.46, 4.63], "electron_affinity_hse06_eV": [2.51, 2.68], "mean_tensile_surface_stress_averaged_over_directions_N_per_m": 0.5, "outer_atoms_move_out_from_slab_middle_A": [{"O": -0.06}, {"O": -0.18}], "moment_within_spheres_of_topmost_atoms_μB": [{"Ir": 1.17}, {"Ir": 0.99}], "their_moment_within_spheres_in_the_crystal_μB": [{"Ir": 1.19}, {"Ir": 1.19}]}, "ground_state": {"method": "r²SCAN", "program": "dft", "energy_above_hull_meV_per_atom": 0, "magnetic_order": "antiferromagnetic"}, "notes_on_the_results": {"notes": ["The values leave out spin–orbit coupling, which takes the crystal's gap from 0.81 to 0.68 eV, and can move both band edges.", "Another cut of this face, which the learned potential puts about as low or lower, wasn't calculated to the end or failed a check.", "The remaining notes are on the crystal's structure and ground state.", "Without a U, the gap in r²SCAN of a compound with moments on an open d shell can be several times too narrow."]}, "run_times": {"this_property": ["The learned potential PET-OMat, first guess at the structure, which DFT may not use (20 atoms): 11 s on 4 vCPUs (AMD EPYC).", "The learned potential PET-OMat, screening and relaxations of candidate slabs, 3 runs (at most 96 atoms): from 1.9 min (1 face) to 8.6 min (13 faces) on 16 vCPUs (AMD EPYC), summing to 13 min.", "r²SCAN single point, 13 runs (spin-polarised): from 10 s (20 atoms, 105 k-points) to 11 min (100 atoms, 16 k-points, cell with vacuum) on 16 vCPUs (AMD EPYC), summing to 26 min.", "r²SCAN single point (100 atoms, 49 k-points, spin-polarised, cell with vacuum): 15 min on 32 vCPUs (AMD EPYC).", "r²SCAN relaxation in a fixed cell, 5 runs (spin-polarised, cell with vacuum): from 74 s (40 atoms, 12 k-points, 6 steps) to 4.1 min (100 atoms, 9 k-points, 8 steps) on 16 vCPUs (AMD EPYC), summing to 12 min.", "r²SCAN single point with band energies, 3 runs (spin-polarised): from 14 s (20 atoms, 75 k-points, bands at 1 k-point) to 7.4 min (100 atoms, 16 k-points, bands at 20 k-points, cell with vacuum) on 16 vCPUs (AMD EPYC), summing to 9.9 min.", "r²SCAN single point with band energies (20 atoms, 24 k-points, bands at 1 k-point, spin-polarised): 18 s on 4 vCPUs (Intel Xeon).", "HSE06 single point with band energies (20 atoms, 24 k-points, bands at 4 k-points, spin-polarised): 27 s on 16 vCPUs (AMD EPYC).", "HSE06 single point (60 atoms, 4 k-points, spin-polarised, cell with vacuum): 45 min on 32 vCPUs (AMD EPYC).", "HSE06 single point (40 atoms, 6 k-points, spin-polarised, cell with vacuum): 35 min on 16 vCPUs (AMD EPYC).", "Together these used 58 vCPU-hours.", "These runs were for 4 cuts of its faces together."]}}